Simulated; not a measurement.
{"formula": "NaCrF6", "space_group": "Pnma", "property": "band gap", "method": {"name": "HSE06, without phonons or spin–orbit coupling", "program": "dft", "known_error": "In our tests on 44 magnetic insulators of 3d metals, HSE06 missed the measured gap, mostly an edge of absorption, by 0.7 eV on average, and was usually too wide."}, "notes": ["The least direct gap is taken within one spin.", "Excitations within a partly filled d shell can absorb light far below this gap.", "Coordinates of k are in the reciprocal axes of the conventional cell.", "The remaining notes are on the crystal's structure and ground state.", "r²SCAN+U can choose the wrong magnetic order, or give one to a crystal that really has none."], "caution": "The crystal's structure or ground state is in some doubt; see the notes after the results.", "structure": {"cell": {"a": 9.417, "b": 5.836, "c": 7.603}, "sites": [["Na", "4c", 0.0028, 0.25, 0.1651], ["Cr", "4c", 0.23, 0.25, 0.6169], ["F", "4c", 0.1653, 0.25, 0.4003], ["F", "4c", 0.305, 0.25, 0.8217], ["F", "8d", 0.1072, 0.0339, 0.6749], ["F", "8d", 0.1419, 0.5365, 0.0494]], "relaxed_in": "r²SCAN+U (U = 1 eV on Cr)", "starting_structure": "a calculated one from the Materials Project"}, "values": {"band_gap_eV": 2.9, "gap_type": "indirect", "valence_top_at": "zone-boundary point k = (0, 0.5, 0.5)", "conduction_bottom_at": "Γ", "least_direct_gap_eV": 2.97, "least_direct_gap_at": "zone-boundary point k = (0, 0.5, 0.5)", "sizes_of_the_largest_moments_within_atomic_spheres_μB": {"Cr": 0.84}}, "ground_state": {"method": "r²SCAN+U", "program": "dft", "energy_above_hull_meV_per_atom": 0, "band_gap_eV": 0.9, "magnetic_order": "ferromagnetic", "kind_of_order_is_decided_in_this_method": false}, "notes_on_the_results": {"notes": ["Both edges belong to the majority spin.", "The remaining notes are on the crystal's structure and ground state.", "The magnetic order is undecided, since the lowest states are too close to rank with confidence.", "The gap depends on the order: in r²SCAN+U and on the same k-points, another state, with opposed spins and no net moment, has a gap that is 0.13 eV wider."]}, "run_times": {"this_property": ["HSE06 single point with band energies (32 atoms, 24 k-points, bands at 6 k-points, spin-polarised): 2.2 min on 16 vCPUs (AMD EPYC)."]}}